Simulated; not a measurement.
{"what": "the F 1s, Al 2p and O 1s XPS lines at a defect", "defect": "a vacancy of O", "passivant": "F", "place": "1.1 Å into the amorphous Al₂O₃ from interface 1, β-Ga₂O₃(-201) under amorphous Al₂O₃", "stack": "amorphous Al₂O₃ on β-Ga₂O₃(-201)", "series": ["XPS lines: the passivants of one O vacancy (at O253, a vacancy of O) in a stack of amorphous Al₂O₃ on β-Ga₂O₃(-201), by the passivant"], "model": "The clean cell has 270 atoms and is 10.6 × 10.6 Å in the plane. It repeats 14 Å of β-Ga₂O₃ and 11 Å of amorphous Al₂O₃, with no vacuum. The periodic stack has 14 Å of β-Ga₂O₃(-201), at its own lattice, and 11 Å of amorphous Al₂O₃, with two abrupt interfaces and no hydrogen. The glass was melted and quenched between the crystal's faces, with springs to keep the crystal whole, on the learned potential NEP89, and then annealed on the learned potential PET-MAD, while a restraint kept the layers from polarising along the normal. This one was chosen from 8 that r²SCAN relaxed, by their energies, gaps, built-in fields and odd coordinations. r²SCAN aged it by keeping whichever of 350 local disturbances lowered it, and relaxed its atoms and its period. It keeps a mean in-plane tension of 4 GPa, the interfaces' own included. It is one model of many possible local structures. The Al₂O₃ has partly ordered, following the crystal, with its O in five planes, so it is no true glass, though its band edges are taken as the glass's.", "method": "XPS binding energies by ΔSCF in VASP 6.6.1, with plane waves to 420 eV and PAW potentials, in the screened hybrid HSE06, the meta-GGA r²SCAN and the GGA PBEsol, each self-consistent. A binding energy is the total energy with one core electron taken from one atom, less the ground state's, with the atoms held. The valence electrons relax about the hole. The hole is spherical and has no spin, and the other core electrons are frozen, so there are no multiplets, spin–orbit splittings, satellites or widths. The structures were relaxed beforehand in our DFT code's HSE06. The runs have the one k-point (¼, ¼, ¼). The electron leaves the cell, and the hole's periodic images are removed by this study's own solution of Komsa and Pasquarello's model, with the layers' calculated optical permittivities. That leaves a lone hole at its nearest interface, with the thick layer on each side going on for ever, and with any layer of under 8.5 Å between them as it is. No layer has free carriers. The defect has the lowest form that a search found near its site, from starts that were built by rule or proposed by learned potentials. It's named as it was built, and its bonds show what it became. Only a few of the added and near atoms have a hole. Most near ones were picked for a bond to an added atom or for the largest change of their potential in our DFT code, so they aren't typical. Each charge has the spin that a search for lower electronic states found in our DFT code, and keeps it with the hole. Of the charges that stayed at the defect, those given are up to three that HSE06 has lowest as the Fermi level crosses the upper half of the gap of β-Ga₂O₃, with the one at its top, and the neutral one of a bare O vacancy. None under −4 was tried, and those over +4 only for some impurities and added protons. The defect's own images are removed by that model too, with static permittivities, and its cell is lined up with the clean stack at the far atoms. The PAW files are Al_GW, F, Ga_d and O. VASP's warning from BRMIX comes once, as a charged cell's run starts from neutral atoms' densities, and is harmless there. Where mixing didn't settle, a run went on by direct minimisation, and any error from FEXCP is that first try's.", "known_errors": "Against measurements, this study's HSE06 values (r²SCAN's at metals) were off on average by 0.32 eV (28.4%) in 55 shifts of atoms at interfaces or defects (with the right sign in 50 of the 51 of 0.3 eV or more), 0.33 eV (12.1%) in 16 shifts between layers (with the right sign in 16 of the 16 of 0.3 eV or more) and 0.42 eV (42% of a typical shift of 1 eV) in 38 lines counted from another element's or from a metal's Fermi level. Our marks are 25% with nine right signs in ten for each of the first two groups, and 0.5 eV for the third. By those, the first misses. Without GeO₂'s values, whose miss led us to change Ge's PAW file, the first group was 0.29 eV (26.6%) off, and the first misses. 49 more measured values have no calculated one. A measured peak's assignment to a bonding is itself often inferred, and some were measured on another shell, as Ga's and Ge's 3d. Of the shifts in the first two groups, O's 12 were 0.50 eV (32.1%) off. As a test of the frozen core, HSE06's shifts between gas molecules were set against all-electron ΔSCF in PySCF: F 1s was, on average over 9 shifts, 0.05 eV (3%) off, mostly too large; Al 2p was, on average over 2 shifts, 0.15 eV (12%) off; O 1s was, on average over 15 shifts, 0.02 eV (1%) off. In r²SCAN, a cell of twice the area moved six shifts in three clean stacks by up to 0.04 eV (4% of a shift of 1 eV), and a 4 × 4 mesh of k-points by up to 0.01. A shift between two layers includes this model's interface dipole. Its error can only be judged from the band offsets, which have the functional's own error too. In our DFT code's HSE06 its barrier for holes from β-Ga₂O₃ into amorphous Al₂O₃, as a mean over its interfaces, is 0.77 eV (14% of the latter layer's calculated gap) under the median of 3 laboratories' measurements, which span 0.8 eV. Over this study's defects the size checks average 0.02, 0.03 and 0.07 eV at charges 0, ±1 and ±2 (about 9, 3 and 6% of the initial-state changes), though far-reaching forms have none. At ±3 and ±4, where few have one, the correction for the defect's images averages 0.4 eV (25%). No higher charge has one, so those are the least sure. ", "conventions": "A shift is positive where the binding energy is higher, and counts from a layer's mean line in the clean stack: Al 2p from that of the amorphous Al₂O₃ and O 1s from that of the β-Ga₂O₃. A mean line is that of the layer's regular inner atoms, with their mean initial state and the mean screening of up to three of them. A shift's initial-state part is that of the core's Kohn–Sham level in the ground state, and its final-state part is the rest, which comes from how the hole is screened. Each binding energy is calculated as a difference from the same line in a gas, and put on an absolute scale by the measured F 1s at 694.23 eV in HF (as given in Huang, J. Chem. Theory Comput., 20, 7990, 2024), Al 2p at 79.33 eV in Al(C₅H₇O₂)₃ (as given in Schaaf, Lawrence Berkeley Laboratory preprint LBL-4176, 1975, on an old scale that is probably about 0.2 eV low) and O 1s at 539.9 eV in H₂O (as given in Huang, J. Chem. Theory Comput., 20, 7990, 2024). A shift uses no measured value. The valence edge of β-Ga₂O₃ is its bulk's, at the layer's middle in the clean stack, in each functional's own bands, and a crystal's includes spin–orbit coupling. Its distance from this cell's last filled level is our DFT code's, with r²SCAN's for PBEsol. A measurement from the Fermi level is higher by that level's height over the edge. An IAO charge is an atom's charge in our DFT code's intrinsic atomic orbitals, in HSE06, without the hole. Atoms keep their numbers in the clean stack. A depth counts from the plane that divides two layers, which an interface's own atoms can lie on either side of. Interface 1 is β-Ga₂O₃(-201) under amorphous Al₂O₃. Interface 2 is β-Ga₂O₃(-201) over amorphous Al₂O₃. Added atoms follow the last. A change is an atom's binding energy with the defect, less its own in the clean stack. Places in Å count from the defect's centre, with z across the layers.", "mean_lines_of_the_clean_stack": [{"line": "O 1s", "layer": "β-Ga₂O₃", "inner_atoms": 60, "of_which_a_hole_counts_in_the_mean": 3, "shift_eV": "the zero", "O 1s binding energy from the valence edge of β-Ga₂O₃, eV": {"HSE06": 527.69, "r²SCAN": 528.56, "PBEsol": 528.88}, "standard_deviation_of_their_initial_state_shifts_in_PBEsol_eV": 0.21, "slope_of_the_layer's_initial_state_shifts_along_z_in_PBEsol_eV_per_nm": -0.03, "part of the line that is screening by the other layers, in the continuum model, eV": 0.02}, {"line": "Al 2p", "layer": "amorphous Al₂O₃", "inner_atoms": 19, "of_which_a_hole_counts_in_the_mean": 3, "shift_eV": "the zero", "Al 2p binding energy from the valence edge of β-Ga₂O₃, eV": {"HSE06": 71.38, "r²SCAN": 72.24, "PBEsol": 72.47}, "standard_deviation_of_their_initial_state_shifts_in_PBEsol_eV": 0.25, "slope_of_the_layer's_initial_state_shifts_along_z_in_PBEsol_eV_per_nm": -0.06, "part of the line that is screening by the other layers, in the continuum model, eV": -0.04}, {"line": "O 1s", "layer": "amorphous Al₂O₃", "inner_atoms": 42, "of_which_a_hole_counts_in_the_mean": 3, "shift_eV": {"HSE06": 0.06, "r²SCAN": 0.11, "PBEsol": 0.1}, "O 1s binding energy from the valence edge of β-Ga₂O₃, eV": {"HSE06": 527.76, "r²SCAN": 528.67, "PBEsol": 528.99}, "standard_deviation_of_their_initial_state_shifts_in_PBEsol_eV": 0.45, "slope_of_the_layer's_initial_state_shifts_along_z_in_PBEsol_eV_per_nm": -0.06, "part of the line that is screening by the other layers, in the continuum model, eV": -0.04}], "the_same_atoms_in_the_clean_stack": [{"atom": "Al161", "place": "0.6 Å into the amorphous Al₂O₃ from interface 1", "bonds_angstrom": {"O256": 1.781, "O221": 1.783, "O253": 1.79, "O125": 1.825}, "iao_charge": 1.34, "Al 2p shift, eV": {"HSE06": 0.04, "r²SCAN": 0.01, "PBEsol": 0.03}, "parts_of_PBEsol's_shift_eV": {"initial_state": 0.13, "final_state": -0.1}}, {"atom": "O250", "place": "3.2 Å into the amorphous Al₂O₃ from interface 1", "bonds_angstrom": {"Al166": 1.753, "Al191": 1.912, "Al181": 1.933}, "bond_angles_degrees": [114, 121, 122], "iao_charge": -0.89, "O 1s shift, eV": {"HSE06": -0.11, "r²SCAN": -0.08, "PBEsol": -0.06}, "parts_of_PBEsol's_shift_eV": {"initial_state": -0.9, "final_state": 0.84}}], "with_the_defect": [{"charge": "+1", "net_spin_moment_mu_B": 0, "Fermi levels at which our DFT code's HSE06 has it lowest of the charges that stayed at the defect, in eV over the valence edge of β-Ga₂O₃ where that layer comes nearest, in a gap of 4.19 eV": [0.0, 4.19], "place": "0.9 Å into the amorphous Al₂O₃ from interface 1", "new_bonds_angstrom": {"Al153–F271": 1.85, "Al161–F271": 1.83}, "atoms_with_a_hole": [{"atom": "F271", "which": "added", "place": "0.9 Å into the amorphous Al₂O₃ from interface 1", "bonds_angstrom": {"Al161": 1.826, "Al153": 1.846}, "bond_angles_degrees": [131], "iao_charge": -0.46, "F 1s binding energy from the valence edge of β-Ga₂O₃, eV": {"HSE06": 684.83, "r²SCAN": 685.78, "PBEsol": 685.81}}, {"atom": "Al161", "which": "bonded to the added F", "place": "0.5 Å into the amorphous Al₂O₃ from interface 1", "bonds_angstrom": {"O221": 1.745, "O256": 1.758, "O125": 1.771, "F271": 1.826}, "iao_charge": 1.39, "Al 2p shift, eV": {"HSE06": 1.15, "r²SCAN": 1.09, "PBEsol": 1.04}, "parts_of_PBEsol's_shift_eV": {"initial_state": 1.08, "final_state": -0.04}, "change_eV": {"HSE06": 1.11, "r²SCAN": 1.09, "PBEsol": 1.01}, "parts_of_PBEsol's_change_eV": {"initial_state": 0.96, "final_state": 0.05}}, {"atom": "O250", "which": "3.1 Å from the defect's centre", "place": "3.2 Å into the amorphous Al₂O₃ from interface 1", "bonds_angstrom": {"Al166": 1.773, "Al181": 1.888, "Al191": 1.926}, "bond_angles_degrees": [111, 120, 123], "iao_charge": -0.88, "O 1s shift, eV": {"HSE06": 0.56, "r²SCAN": 0.58, "PBEsol": 0.55}, "parts_of_PBEsol's_shift_eV": {"initial_state": -0.28, "final_state": 0.83}, "change_eV": {"HSE06": 0.67, "r²SCAN": 0.66, "PBEsol": 0.61}, "parts_of_PBEsol's_change_eV": {"initial_state": 0.61, "final_state": 0.0}}], "near_atoms_angstrom": {"F271": [0.0, 0.0, 0.0], "Al161": [0.78, 1.6, -0.42], "Al153": [-1.65, -0.68, -0.46], "Al181": [1.46, -1.52, 1.45], "O211": [-0.31, -1.7, 1.99], "O125": [0.78, 1.34, -2.17], "O221": [-0.35, 2.64, 0.4], "O121": [-1.43, -0.8, -2.2], "O201": [-2.73, 0.49, 0.32], "O144": [1.32, -1.46, -1.97], "Al165": [-1.92, 2.04, 1.05], "O231": [-1.35, 1.15, 2.45], "O256": [2.4, 1.88, 0.21], "O255": [-2.06, -2.31, 0.08], "O250": [2.16, 0.02, 2.28], "O233": [0.8, -3.13, 0.3], "O240": [2.99, -1.26, 0.34]}, "PBEsol's initial-state changes of the near atoms' lines, with no hole, eV": {"Al161 2p": 0.96, "Al153 2p": 0.95, "Al181 2p": 0.49, "O211 1s": 0.49, "O125 1s": 0.37, "O221 1s": 0.49, "O121 1s": 0.36, "O201 1s": 0.51, "O144 1s": 0.44, "Al165 2p": 0.48, "O231 1s": 0.39, "O256 1s": 0.5, "O255 1s": 0.5, "O250 1s": 0.61, "O233 1s": 0.37, "O240 1s": 0.52}}], "agreement_of_the_functionals_on_the_changes": {"margin": 0.1, "all methods": {"on_each_atom's_sign": {"agree": 2, "disagree": 0}, "on_each_pair's_order": {"agree": 1, "disagree": 0}}, "r²SCAN against HSE06": {"on_each_atom's_sign": {"agree": 2, "disagree": 0}, "on_each_pair's_order": {"agree": 1, "disagree": 0}, "mean_difference": -0.015, "mean_absolute_difference_as_percent_of_the_mean_size": 1.7, "mean_absolute_difference_in_changes_between_atoms_as_percent_of_their_mean_size": 2.3}, "PBEsol against HSE06": {"on_each_atom's_sign": {"agree": 2, "disagree": 0}, "on_each_pair's_order": {"agree": 1, "disagree": 0}, "mean_difference": -0.08, "mean_absolute_difference_as_percent_of_the_mean_size": 9.0, "mean_absolute_difference_in_changes_between_atoms_as_percent_of_their_mean_size": 9.1}}, "median minutes for one hole on 32 CPUs, with each functional starting from the last one's orbitals": {"PBEsol": 4.5, "r²SCAN": 6.1, "HSE06": 37.8}, "run_times": ["single points of the ground state in VASP, in PBEsol, then r²SCAN, then HSE06, 2 runs (270 atoms): 4,995 to 5,207 s each on 32 vCPUs (AMD EPYC).", "single points with a core hole in VASP, in PBEsol, then r²SCAN, then HSE06, 14 runs (270 atoms): 2,154 to 3,610 s each on 32 vCPUs (AMD EPYC, Intel Xeon)."]}